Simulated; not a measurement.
{"material": "amorphous SiO₂/largely crystalline HfO₂ with an oxide layer of 75% La and 25% Ac", "family": "dipole layers between amorphous silica and largely crystalline hafnia", "design": {"dopant": "Ac", "codopant": "La", "share": 75}, "added_cations_1e14_per_cm2": {"Ac": 1.81, "La": 5.44}, "method": "Learned potentials made this structure. NEP89 quenched the two films, and PET-MAD relaxed them, and then, with every mass set to 25 u, melted the middle of the stack at 5000 K, held it at 3200 K for 4.5 ps, cooled it to 1400 K in 9 ps and then to 100 K, and relaxed it. r²SCAN at 500 eV (PAW, Γ point, dipole correction) then relaxed it for up to 12 steps, towards 0.12 eV/Å. Atoms tagged 0 stayed where the potentials put them, and those tagged 2 moved as one body. The undoped stacks' and crystalline oxides' values were calculated beforehand in the DFT code, with the same PAW files. A threshold shift is the vacuum step of a blank, which is the same stack with a layer of HfO₂, less this stack's.", "check_against_measurements": "This method missed its check: for six elements, differences between mean shifts were 0.32 V off, where 0.25 was allowed and predicting no change gives 0.44. That supports a large change's direction, and not its size. The other quantities are unchecked. No measured shift was compared for Ac.", "limits": "There is no silicon channel, gate metal or fixed charge, and the layer was put at the interface by hand. The potentials have no explicit long-range electrostatics. PET-MAD's energies favour large dipoles more than r²SCAN's do, so it probably exaggerates differences between layers. The slab's free faces can set its gap. The melt's height is fixed by an assumed volume for each oxide, which the added thickness mostly repeats.", "note": "This is one small glass. Its step scatters from glass to glass by 0.6 to 1.2 V, depending on the layer, so only the mean of many is a prediction. A state's shares are as the DFT code divides it among the atoms, and another division would give other shares.", "zero_of_the_shifts": "The blank only adds HfO₂ to HfO₂, which should shift nothing, yet its vacuum step lies 0.26 ± 0.05 V from that of the stack with no layer, for an unknown cause. So the zero of these shifts is unsure by about that much, and those from the blank were mostly more negative than the measured ones.", "threshold_shift_of_all_cells_V": {"mean": -0.598, "standard_error": 0.068, "cells": 128, "mean_from_the_stack_with_no_layer": -0.333}, "r2SCAN": {"vacuum_step_hafnia_less_silica_eV": -0.812, "slab_gap_eV": 4.283, "highest_filled_state_shares": {"O": 0.95, "Si": 0.01, "Hf": 0.03, "La": 0.02, "Ac": 0.0}, "lowest_empty_state_shares": {"O": 0.1, "Si": 0.01, "Hf": 0.0, "La": 0.89, "Ac": 0.0}, "threshold_shift_V": -1.574, "largest_force_left_eV_per_angstrom": 0.038, "dopants": {"Ac": {"effective_coordination_number": 5.93, "oxygen_bond_angstrom": 2.582, "share_of_its_oxygens_on_Si": 0.38, "share_of_its_oxygens_on_Hf": 0.62}, "La": {"effective_coordination_number": 5.38, "oxygen_bond_angstrom": 2.447, "share_of_its_oxygens_on_Si": 0.54, "share_of_its_oxygens_on_Hf": 0.46}}, "Si_O_Si_bridges": 41, "oxygens_on_one_Si": 14, "O_O_bonds": 0}, "structure_from_the_learned_potentials": {"cell_angstrom": [10.5, 10.5, 30.0], "elements": "O Si Si Si O O O Si O O O Si Si O Si O Si Si Si O Si O O Si O O O Si Si O O O O O Si O O Si O O Si O O O O Si O O Si O O O O Si O Si O O O Si Si O O Si O O O O O O O O Hf O O Hf O O O O Hf O O Hf Hf O Hf O O O Hf O Hf O O O O O Hf O Hf O O O Hf O O Hf O O Hf Hf O O Hf O O O O Hf Hf O O O O Hf O Hf O O Hf O O O Hf O O O Hf O Hf O O Hf O O La La Ac La O O O La O La O O La O O O O Ac", "tags": "11100011111001000110111001011001110001011000001100101011000001110010000121212211121221122211111221212111221211112122221122111122221211222222112111111111111111111111", "positions_angstrom": [[4.858, 4.092, 12.537], [3.734, 4.768, 11.546], [6.779, 6.898, 9.312], [1.159, 3.825, 6.196], [6.919, 7.622, 6.212], [6.469, 1.469, 6.433], [9.878, 4.323, 10.184], [9.143, 0.522, 11.874], [9.031, 6.968, 12.432], [1.572, 1.399, 12.696], [8.454, 8.188, 14.689], [8.874, 3.632, 6.521], [10.361, 4.846, 8.697], [9.481, 1.701, 12.94], [3.841, 4.795, 6.0], [1.033, 4.197, 7.783], [7.846, 0.888, 7.11], [7.122, 1.35, 9.996], [4.378, 10.422, 10.213], [4.77, 3.497, 5.601], [8.197, 4.313, 10.509], [9.95, 0.744, 10.482], [10.356, 8.537, 17.117], [8.081, 8.376, 7.095], [1.217, 0.791, 8.432], [7.508, 2.912, 10.075], [1.856, 8.238, 7.613], [0.416, 1.707, 13.788], [0.59, 10.41, 9.669], [8.982, 2.022, 6.815], [10.392, 9.069, 9.065], [3.99, 6.403, 11.368], [6.375, 7.266, 10.833], [5.346, 7.732, 13.219], [2.26, 1.358, 7.33], [3.602, 4.779, 7.599], [3.718, 9.927, 8.823], [9.467, 8.192, 13.381], [2.317, 4.683, 5.407], [7.567, 0.725, 11.462], [5.356, 4.355, 15.762], [7.567, 8.204, 8.655], [1.594, 2.268, 6.181], [10.159, 4.002, 5.57], [4.715, 6.122, 5.678], [6.066, 3.047, 6.484], [2.207, 4.664, 12.054], [5.575, 0.956, 9.887], [0.318, 7.854, 8.089], [0.245, 6.421, 8.862], [0.407, 7.759, 14.025], [8.157, 9.908, 6.554], [6.074, 0.752, 15.326], [4.162, 3.597, 8.541], [10.181, 3.982, 20.151], [5.012, 7.632, 11.647], [7.372, 3.883, 5.959], [3.384, 2.216, 8.142], [7.768, 0.681, 8.696], [3.17, 9.232, 7.447], [5.41, 7.195, 6.688], [3.987, 4.032, 10.074], [7.588, 5.532, 9.639], [2.388, 0.1, 12.152], [5.585, 6.609, 8.203], [2.811, 0.039, 6.553], [3.645, 0.83, 11.366], [9.612, 7.793, 6.968], [8.996, 4.578, 7.844], [4.389, 8.449, 6.756], [5.712, 3.369, 8.056], [4.646, 9.048, 10.986], [4.196, 0.031, 24.164], [9.11, 1.499, 19.724], [5.668, 0.032, 22.779], [2.58, 0.128, 20.339], [2.903, 8.789, 24.536], [8.188, 7.03, 22.585], [6.721, 10.253, 18.665], [6.785, 8.705, 20.885], [10.457, 6.839, 15.852], [8.192, 3.531, 22.586], [3.982, 9.104, 19.961], [4.196, 3.532, 24.167], [6.78, 5.284, 23.071], [5.151, 8.871, 17.028], [0.679, 0.41, 16.811], [5.663, 7.033, 22.777], [0.097, 1.781, 24.587], [0.096, 8.783, 24.589], [8.398, 3.232, 20.417], [7.275, 5.316, 20.86], [0.762, 5.218, 19.168], [9.287, 5.493, 14.905], [2.093, 5.32, 20.868], [2.943, 0.033, 22.578], [5.344, 8.78, 24.592], [1.609, 8.731, 20.909], [9.448, 3.531, 24.167], [0.829, 2.333, 17.003], [1.53, 5.286, 23.065], [7.699, 3.877, 18.638], [0.516, 3.214, 14.387], [5.0, 5.807, 15.175], [1.533, 1.784, 23.064], [0.412, 7.035, 22.774], [9.201, 9.062, 20.091], [6.783, 1.782, 23.072], [1.764, 1.833, 21.001], [9.928, 6.699, 19.682], [5.632, 8.502, 18.947], [8.178, 7.183, 20.474], [5.668, 3.533, 22.78], [4.694, 6.655, 19.497], [1.532, 8.784, 23.062], [0.417, 0.033, 22.773], [0.095, 5.283, 24.59], [5.341, 5.283, 24.593], [6.922, 1.806, 21.01], [3.075, 3.316, 20.312], [9.446, 7.032, 24.167], [8.194, 0.026, 22.586], [6.757, 3.837, 15.033], [0.069, 5.182, 17.236], [3.698, 1.483, 19.353], [7.856, 0.144, 20.33], [2.941, 3.534, 22.583], [9.451, 0.03, 24.166], [8.154, 5.284, 24.54], [8.157, 1.784, 24.541], [0.356, 8.51, 19.119], [2.901, 5.288, 24.536], [9.085, 0.807, 16.815], [7.108, 7.04, 18.743], [6.782, 8.782, 23.07], [2.936, 7.042, 22.581], [0.416, 3.534, 22.774], [2.904, 1.785, 24.535], [4.193, 7.034, 24.165], [5.345, 1.782, 24.593], [3.04, 7.188, 20.458], [1.854, 7.092, 18.844], [8.154, 8.782, 24.543], [6.036, 5.079, 19.118], [4.298, 3.099, 15.405], [1.609, 9.944, 10.848], [0.079, 5.076, 12.716], [5.656, 2.218, 13.555], [8.989, 3.264, 16.618], [4.471, 0.866, 17.13], [4.891, 3.958, 20.199], [2.366, 4.053, 18.582], [2.662, 10.355, 16.378], [2.157, 4.055, 16.187], [1.254, 10.32, 18.818], [7.117, 6.022, 13.65], [8.147, 4.446, 12.107], [5.368, 4.387, 17.363], [7.595, 9.767, 16.277], [1.866, 6.347, 15.626], [2.863, 9.587, 13.272], [9.414, 9.603, 12.566], [0.389, 0.507, 14.833], [3.517, 8.129, 15.018]]}, "structure_after_r2SCAN": {"cell_angstrom": [10.5, 10.5, 30.0], "elements": "O Si Si Si O O O Si O O O Si Si O Si O Si Si Si O Si O O Si O O O Si Si O O O O O Si O O Si O O Si O O O O Si O O Si O O O O Si O Si O O O Si Si O O Si O O O O O O O O Hf O O Hf O O O O Hf O O Hf Hf O Hf O O O Hf O Hf O O O O O Hf O Hf O O O Hf O O Hf O O Hf Hf O O Hf O O O O Hf Hf O O O O Hf O Hf O O Hf O O O Hf O O O Hf O Hf O O Hf O O La La Ac La O O O La O La O O La O O O O Ac", "tags": "11100011111001000110111001011001110001011000001100101011000001110010000121212211121221122211111221212111221211112122221122111122221211222222112111111111111111111111", "positions_angstrom": [[5.003, 4.48, 12.386], [3.754, 4.974, 11.447], [6.781, 6.904, 9.306], [1.159, 3.825, 6.196], [6.919, 7.622, 6.212], [6.469, 1.469, 6.433], [9.892, 4.324, 10.175], [9.062, 0.59, 11.768], [8.858, 7.017, 12.156], [1.515, 1.588, 12.458], [8.37, 8.19, 14.48], [8.874, 3.632, 6.521], [10.361, 4.846, 8.697], [9.408, 1.766, 12.816], [3.841, 4.795, 6.0], [1.033, 4.197, 7.783], [7.846, 0.888, 7.11], [7.088, 1.429, 9.925], [4.389, 10.538, 10.149], [4.77, 3.497, 5.601], [8.21, 4.332, 10.48], [9.893, 0.794, 10.392], [10.15, 8.628, 16.841], [8.081, 8.376, 7.095], [1.217, 0.791, 8.432], [7.528, 2.966, 9.958], [1.856, 8.238, 7.613], [0.377, 1.839, 13.583], [0.553, 10.431, 9.65], [8.982, 2.022, 6.815], [10.392, 9.069, 9.065], [3.872, 6.612, 11.116], [6.323, 7.259, 10.806], [5.223, 7.763, 13.119], [2.26, 1.358, 7.33], [3.602, 4.779, 7.599], [3.718, 9.927, 8.823], [9.319, 8.202, 13.128], [2.317, 4.683, 5.407], [7.479, 0.807, 11.393], [5.168, 4.354, 15.539], [7.567, 8.204, 8.655], [1.594, 2.268, 6.181], [10.159, 4.002, 5.57], [4.715, 6.122, 5.678], [6.066, 3.047, 6.484], [2.27, 4.801, 12.032], [5.529, 1.121, 9.779], [0.318, 7.854, 8.089], [0.245, 6.421, 8.862], [0.27, 7.734, 13.709], [8.157, 9.908, 6.554], [6.054, 0.907, 14.986], [4.162, 3.597, 8.541], [9.938, 4.102, 19.842], [4.955, 7.747, 11.541], [7.372, 3.883, 5.959], [3.384, 2.216, 8.142], [7.768, 0.681, 8.696], [3.17, 9.232, 7.447], [5.41, 7.195, 6.688], [3.976, 4.078, 10.053], [7.621, 5.567, 9.622], [2.35, 0.255, 12.052], [5.585, 6.609, 8.203], [2.811, 0.039, 6.553], [3.603, 0.961, 11.235], [9.612, 7.793, 6.968], [8.996, 4.578, 7.844], [4.389, 8.449, 6.756], [5.712, 3.369, 8.056], [4.813, 9.24, 10.969], [3.989, 0.154, 23.814], [8.876, 1.648, 19.35], [5.461, 0.155, 22.429], [2.404, 0.256, 20.002], [2.696, 8.911, 24.186], [7.982, 7.153, 22.234], [6.538, 10.404, 18.319], [6.563, 8.823, 20.53], [10.266, 6.931, 15.612], [7.985, 3.654, 22.236], [3.793, 9.217, 19.618], [3.989, 3.654, 23.816], [6.573, 5.407, 22.72], [5.067, 9.008, 16.688], [0.594, 0.582, 16.566], [5.456, 7.155, 22.427], [-0.11, 1.904, 24.237], [-0.11, 8.905, 24.239], [8.149, 3.371, 20.063], [7.031, 5.439, 20.514], [0.541, 5.337, 18.894], [9.136, 5.547, 14.669], [1.871, 5.458, 20.56], [2.736, 0.155, 22.228], [5.137, 8.903, 24.242], [1.424, 8.847, 20.58], [9.241, 3.654, 23.817], [0.734, 2.481, 16.742], [1.323, 5.408, 22.715], [7.455, 4.021, 18.291], [0.448, 3.35, 14.164], [4.802, 5.854, 15.119], [1.326, 1.906, 22.713], [0.205, 7.157, 22.424], [8.979, 9.182, 19.773], [6.576, 1.904, 22.722], [1.565, 1.949, 20.66], [9.732, 6.83, 19.412], [5.45, 8.622, 18.608], [7.958, 7.296, 20.128], [5.461, 3.655, 22.43], [4.45, 6.788, 19.03], [1.325, 8.907, 22.712], [0.21, 0.156, 22.423], [-0.112, 5.406, 24.239], [5.134, 5.406, 24.242], [6.698, 1.926, 20.663], [2.888, 3.436, 20.001], [9.239, 7.155, 23.816], [7.987, 0.148, 22.236], [6.61, 3.922, 14.864], [-0.119, 5.326, 16.978], [3.547, 1.625, 19.071], [7.663, 0.282, 19.979], [2.734, 3.657, 22.232], [9.244, 0.152, 23.816], [7.948, 5.407, 24.19], [7.95, 1.907, 24.191], [0.146, 8.635, 18.822], [2.694, 5.41, 24.186], [9.01, 0.911, 16.456], [6.906, 7.138, 18.395], [6.575, 8.905, 22.72], [2.73, 7.164, 22.23], [0.209, 3.657, 22.424], [2.698, 1.907, 24.185], [3.986, 7.156, 23.815], [5.138, 1.904, 24.242], [2.844, 7.314, 20.097], [1.639, 7.213, 18.523], [7.948, 8.904, 24.192], [5.792, 5.192, 18.756], [4.135, 3.137, 15.016], [1.573, 9.984, 10.824], [0.087, 5.268, 12.617], [5.551, 2.28, 13.261], [8.854, 3.406, 16.282], [4.424, 1.074, 16.859], [4.675, 4.165, 19.935], [2.163, 4.198, 18.313], [2.602, 10.536, 16.254], [2.072, 4.206, 15.948], [1.025, 10.448, 18.553], [6.958, 6.021, 13.438], [8.127, 4.41, 12.064], [5.028, 4.184, 17.141], [7.523, 9.869, 15.976], [1.664, 6.406, 15.333], [2.88, 9.807, 13.189], [9.288, 9.654, 12.413], [0.443, 0.605, 14.577], [3.426, 8.208, 14.889]]}, "run_times": ["melt and quench of 2 cells with the learned potential PET-MAD, 64 runs (164 atoms): 1,995 to 6,386 s each on 4 vCPUs (AMD EPYC, Intel Xeon).", "r²SCAN relaxation, 128 runs (164 atoms): 280 to 3,078 s each on 16 vCPUs (AMD EPYC, Intel Xeon).", "HSE06 single point, 4 runs (164 atoms): 790 to 1,304 s each on 16 vCPUs (AMD EPYC, Intel Xeon)."]}